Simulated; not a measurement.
{"formula": "Na2Zn2O3", "space_group": "P4_32_12", "property": "vacancy", "of": {"defect": "Zn vacancy", "ends_as": "another defect, in which one Na atom has moved into the empty site", "charge": 0}, "method": {"name": "r²SCAN supercell, relaxed in a fixed cell", "program": "dft", "known_error": "In 25 pure metals the vacancy's energy was 0.3 eV from the measured one on average and up to 1.1 eV off, and five vacancies other than O's in compounds with a gap were 0.2 to 1.1 eV too low; no alloy or metallic compound was checked, and of magnetic compounds only two oxides, whose O vacancies were 0.3 and 0.9 eV too high."}, "notes": ["It is in a supercell of 112 atoms that repeats every 12.3 Å.", "In the compound the chemical potential of Zn is at most its element's, and wherever it is lower, the vacancy costs less by as much.", "Only the neutral defect was calculated, though in a crystal with a gap a charged one may cost less.", "The remaining notes are on the crystal's structure and ground state.", "The gap of an oxide of Zn, Cd, In or tetravalent Sn in r²SCAN is often half the real one."], "caution": "Some of these results are doubtful; see the notes after them.", "structure": {"cell": {"a": 6.16, "c": 9.347}, "sites": [["Na", "8b", 0.0332, 0.2442, 0.3544], ["Zn", "8b", 0.0438, 0.2453, 0.8858], ["O", "4a", 0.6769, 0.6769, 0], ["O", "8b", 0.0122, 0.7419, 0.594]], "relaxed_in": "r²SCAN", "starting_structure": "a calculated one from the Materials Project"}, "values": {"formation_energy_with_its_atom_put_in_its_element_eV": 5.04, "the_same_with_no_atom_moved_eV": 6.13, "element_as": "hcp Zn (space group P6_3/mmc)", "change_of_net_moment_muB": null}, "ground_state": {"method": "r²SCAN", "program": "dft", "energy_above_hull_meV_per_atom": 0, "magnetic_order": "none"}, "notes_on_the_results": {"notes": ["Relaxing moves the nearest atoms: 4 O by 0.09 to 0.47 Å outwards. That counts only the distance from the site, and the whole move is up to 1.06 Å. One Na atom has left its own site and ends in the empty one. The distances that shorten by 0.4 Å or more, to under 3.6 Å, are 1 Na–Na from 4.09 to 2.95 Å, 1 Na–Na from 5.15 to 3.05 Å, 2 Na–Na from 5.69 to 3.12 Å, 1 Na–O from 3.80 to 2.19 Å, 1 Na–O from 4.98 to 2.22 Å, 1 Na–Zn from 6.25 to 2.85 Å and 11 more, which may include new bonds. One further Na atom moves by 3.3 Å.", "It has a moment of 1.31 μB. This cell's electrons don't divide between the spins in whole numbers, as a lone defect's would, so its moment is unsure. The crystal's gap in r²SCAN is 1.80 eV, and the vacancy leaves 2.0 holes in the valence band or near it. Electrons or holes crowd the band of so small a cell, and an estimate of that, 0.09 eV, has been taken off the energy.", "Many real oxides, nitrides and halides trap a hole on one or two anions beside a cation's vacancy, and a functional without exact exchange tends to spread it. So such a vacancy's empty levels may lie much deeper in the gap, and nothing here shows that it is a shallow acceptor.", "A learned potential (PET-OMat) gave DFT its first guess, and found no other low minimum by pushing the atoms around this vacancy. Four further starting structures for DFT had a new bond between two of the vacancy's anions. Those gave no clearly lower form. The potential also relaxed nearby atoms of other elements into the empty site. Only its lowest result was a further starting structure for DFT, with one Na moved in from 3.5 Å away, though the nearest Na lies at 2.9 Å. That led to the lowest form. No run began with a new bond between the anions around the site that the Na left, which might lower the form with the moved Na. A form with the site still empty could persist behind a barrier, which wasn't calculated. Such a search can miss a still lower form. Also relaxed: the same site from its first guess, 0.31 eV higher (its largest move is Na's 0.61 Å and its shortest new contact is Na–O at 2.44 Å); the same site from a starting structure with bonded anions, 1.14 eV higher (its largest move is Na's 2.16 Å and its shortest new contact is O–O at 1.54 Å); the same site from a starting structure with bonded anions, 1.33 eV higher (its largest move is O's 1.16 Å, its shortest new contact is O–O at 1.53 Å and its highest filled level lies about 0.4 eV above the valence band); the same site from a starting structure with bonded anions, 1.44 eV higher; the same site from a starting structure with bonded anions, 1.65 eV higher. Part of that comparison is only on the relaxation's coarser k-points."]}, "run_times": {"this_property": ["The learned potential PET-OMat, relaxations of a supercell with a vacancy (111 atoms, 1 defect position): 1.9 min on 16 vCPUs (AMD EPYC).", "r²SCAN relaxation in a fixed cell, 8 runs (111 atoms, 9 k-points): from 86 s (5 steps) to 4.7 min (spin-polarised, 6 steps) on 16 vCPUs (Intel Xeon), summing to 25 min.", "r²SCAN single point, 18 runs (111 atoms, spin-polarised): from 74 s to 4.3 min (both of those: 9 k-points) on 16 vCPUs, summing to 46 min.", "r²SCAN single point, 2 runs (28 atoms): 25 s (36 k-points) and 33 s (64 k-points) on 4 vCPUs (Intel Xeon).", "r²SCAN relaxation in a fixed cell, 3 runs (9 k-points): from 76 s (112 atoms, 6 steps) to 3.1 min (111 atoms, spin-polarised, 4 steps) on 16 vCPUs (Intel Xeon), summing to 6.6 min.", "r²SCAN single point, 6 runs (111 atoms, spin-polarised): from 1.9 min to 8.1 min (both of those: 9 k-points) on 16 vCPUs, summing to 23 min.", "Together these used 28 vCPU-hours.", "Its runs, timed or not, include those on the perfect crystal, but not any shared ones behind its element's energy.", "Besides those, the learned potential PET-OMat, relaxations with an atom of another element moved into the empty site: 15 min on 16 vCPUs (Intel Xeon), for 64 vacancies at once."]}}